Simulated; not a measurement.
{"formula": "Ca3PdP2", "space_group": "Pnma", "property": "band gap under pressure", "method": {"name": "r²SCAN, from cells of slightly less and more volume with the shape and atoms relaxed, at 0 K", "program": "dft", "known_error": "In our tests of r²SCAN on nine mostly stiff crystals without moments, the gap's dE/d ln V was on average 1.0 eV from the measured one and its dE/dP 7 meV per GPa, though a soft crystal's error per GPa can be many times that."}, "caution": "Some of these results are doubtful; see the notes after them.", "structure": {"cell": {"a": 11.334, "b": 4.234, "c": 11.33}, "sites": [["Ca", "4c", 0.0546, 0.25, 0.1228], ["Ca", "4c", 0.2107, 0.25, 0.8093], ["Ca", "4c", 0.3787, 0.25, 0.0542], ["Pd", "4c", 0.1285, 0.25, 0.3667], ["P", "4c", 0.3106, 0.25, 0.4918], ["P", "4c", 0.4836, 0.25, 0.8121]], "relaxed_in": "r²SCAN", "starting_structure": "a calculated one from the Alexandria database"}, "values": {"gap_slope_with_pressure_meV_per_GPa": 3.7, "gap_slope_with_log_volume_eV": -0.2, "least_direct_gap_slope_with_log_volume_eV": -0.2, "hydrostatic_bulk_modulus_GPa": 55.4}, "ground_state": {"method": "r²SCAN", "program": "dft", "energy_above_hull_meV_per_atom": 11, "band_gap_eV": 0.38, "magnetic_order": "none"}, "notes_on_the_results": {"notes": ["With 1% less and more volume (steps of 0.01 in ln V), and the shape and atoms relaxed, the pressure changes by +0.56 and −0.55 GPa, which is a bulk modulus of 55.4 GPa. Each 1% of volume changes a by 0.22%, b by 0.21% and c by 0.57%.", "The r²SCAN gap changes by +3 meV when squeezed and by −1 meV when stretched, so dE/d ln V is −0.20 eV and dE/dP is 3.7 meV per GPa. The two sides differ, so that slope is rough.", "The least direct gap changes by +2 meV when squeezed and by −2 meV when stretched, so its dE/d ln V is −0.20 eV and its dE/dP is 3.6 meV per GPa.", "A slope of under 1 eV in the volume is within the method's error, so even its sign is unsure.", "The remaining notes are on the crystal's structure and ground state.", "In r²SCAN, a gap as narrow as this crystal's is often half the real one, or less."]}, "run_times": {"this_property": ["r²SCAN relaxation in a fixed cell, 6 runs (24 atoms, 84 k-points): from 21 s (1 step) to 56 s (4 steps) on 16 vCPUs (Intel Xeon), summing to 3.6 min.", "r²SCAN single point with band energies, 3 runs (24 atoms, 40 k-points, bands at 18 k-points): 8 to 24 s each on 16 vCPUs, summing to 55 s.", "Together these used 73 vCPU-minutes."]}}